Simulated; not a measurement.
{"formula": "NbCo2B", "space_group": "P2_1/c", "property": "magnetic ground state among collinear orders", "method": {"name": "r²SCAN", "program": "dft", "known_error": "On metals of V to Ni other than oxides and halides in our tests, it told rightly whether a magnet has a net moment or is an antiferromagnet in 82 of 96, made strong magnets' net moments 14% too large on average, and gave moments to 13 of 22 that have no magnetic order. Its competing phases and elements may have used one too. Put on one zero, their energies agreed within 0.13 meV per atom in nine of ten, but about one magnetic run in fifty ended in another state."}, "notes": ["The moments are spins alone, and a site's is that within a sphere whose radius is about 0.4 of its atom's shortest bond.", "A label such as Co1 counts that element's sites, in the structure's order.", "r²SCAN puts the magnetic metals Cr, Fe and Co too low in energy beside many of their compounds, so one that has been made can seem unstable, most of all where that element is among its competing phases.", "r²SCAN can give a metal moments that are too large, or that the real one lacks, and can choose the wrong order."], "caution": "Some of these results are doubtful; see the notes after them.", "values": {"magnetic_order": "antiferromagnetic", "kind_of_order_is_decided_in_this_method": true, "net_moment_μB_per_formula_unit": 0.0, "site_moments_μB": {"Nb": [0.06, -0.06, 0.0], "Co1": [1.27, -1.27], "Co2": [0.89, -0.89, 0.66, -0.66]}, "list_of_orders": [{"order": "the ground state's order (spins opposed in none of the Co1–Co1 pairs at 2.33 Å, 1/4 of the Co1–Co2 pairs at 2.49 Å and all at 2.64 Å)", "energy_meV_per_magnetic_atom": -24}, {"order": "spins opposed in none of the Co1–Co1 pairs at 2.33 Å, 1/4 of the Co1–Co2 pairs at 2.49 Å and none at 2.64 Å", "energy_meV_per_magnetic_atom": -19.6}, {"order": "spins opposed in none of the Co1–Co1 pairs at 2.33 Å, half of the Co1–Co2 pairs at 2.49 Å and none at 2.64 Å", "energy_meV_per_magnetic_atom": -13.3}, {"order": "parallel spins (1.2 μB on only half of the Co)", "energy_meV_per_magnetic_atom": 0}, {"order": "spins opposed in all of the Co1–Co1 pairs at 2.33 Å, none of the Co1–Co2 pairs at 2.49 Å and none at 2.64 Å (0.3 to 1.1 μB on Co)", "energy_meV_per_magnetic_atom": 30}]}, "structure": {"cell": {"a": 4.594, "b": 6.401, "c": 6.249, "beta": 110.29}, "sites": [["Nb", "4e", 0.1176, 0.2332, 0.0288], ["Co", "4e", 0.2845, 0.5565, 0.8466], ["Co", "4e", 0.3052, 0.5556, 0.3008], ["B", "4e", 0.4481, 0.7236, 0.6136]], "relaxed_in": "r²SCAN", "starting_structure": "a calculated one from the Materials Cloud three-dimensional crystals database, as copied in the data set Massive Atomic Diversity"}, "ground_state": {"method": "r²SCAN", "program": "dft", "energy_above_hull_meV_per_atom": 47}, "notes_on_the_results": {"notes": ["By their coarse meshes of k-points, the list's energies can be several meV off.", "Spins are parallel out to 2.47 Å, and opposed in half of the Co1–Co2 pairs at 2.51 Å and in all of the Co2–Co2 pairs at 2.61 Å.", "This is the lowest state found from 15 collinear starts. The list's distances and energies, per Co, are from rougher runs with fewer k-points, on the structure relaxed from parallel spins. With the two compared states relaxed and with the full k-points, this state lies 27 meV per Co below parallel spins. The list leaves out further states, from −10.4 up."]}}